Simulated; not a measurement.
{"formula": "BaSrMg2", "space_group": "Fm-3m", "property": "surface energy and work function", "of": {"face": "(1 1 0)", "termination": "BaSrMg2, with BaSrMg2 at 3.03 Å beneath it as cut"}, "method": {"name": "r²SCAN on a slab", "program": "dft", "known_error": "In our r²SCAN tests, work functions were 0.2 eV too low on average and up to 0.7 (37 faces of 16 crystals), and five elements' mean surface energies within 21% of measurement; compounds' are untested."}, "notes": ["The surface stress is rough: in our test on one face of a metal, it went from 0.8 to 1.9 N/m with the mesh and the thickness.", "The cut breaks 7.7 Ba–Mg (3.71 Å), 7.7 Ba–Sr (4.29 Å) and 7.7 Sr–Mg (3.71 Å) bonds per nm², for the two new faces together.", "The slab is bare and stoichiometric. A learned potential (PET-OMat) chose its cut and starting positions, from which r²SCAN relaxed it. A reconstruction may have been missed, and no other thickness was tried."], "values": {"surface_energy_J_per_m2": 0.48, "work_function_eV": 2.62, "tensile_surface_stress_averaged_over_directions_N_per_m": 0.1, "outer_atoms_move_out_from_slab_middle_A": {"Ba": 0.14, "Mg": -0.28, "Sr": -0.09}}, "structure": {"cell": {"a": 8.575}, "sites": [["Ba", "4a", 0, 0, 0], ["Sr", "4b", 0.5, 0.5, 0.5], ["Mg", "8c", 0.25, 0.25, 0.25]], "relaxed_in": "r²SCAN", "starting_structure": "a calculated one from the Alexandria database", "slab": {"atoms": 20, "thickness_A": 15.2, "surface_cell": {"a": 6.06, "b": 8.57, "gamma": 90.0}}}, "ground_state": {"method": "r²SCAN", "program": "dft", "energy_above_hull_meV_per_atom": 38, "magnetic_order": "none"}, "run_times": {"this_property": ["The learned potential PET-OMat, first guess at the structure, which DFT may not use (4 atoms): 6 s on 4 vCPUs (AMD EPYC).", "The learned potential PET-OMat, screening and relaxations of candidate slabs, 3 runs (at most 112 atoms): from 20 s (1 face) to 94 s (9 faces) on 16 vCPUs, summing to 2.3 min.", "r²SCAN relaxation in a fixed cell, 6 runs (cell with vacuum): from 22 s (12 atoms, 36 k-points, 4 steps) to 2.1 min (32 atoms, 18 k-points, 5 steps) on 16 vCPUs (Intel Xeon), summing to 5.0 min.", "r²SCAN single point, 6 runs: from 12 s (16 atoms, 81 k-points, cell with vacuum) to 58 s (32 atoms, 45 k-points, cell with vacuum) on 16 vCPUs, summing to 3.4 min.", "r²SCAN single point, 5 runs: from 50 s (4 atoms, 1,134 k-points) to 94 s (4 atoms, 1,386 k-points) on 4 vCPUs (Intel Xeon), summing to 5.3 min.", "Together these used 3.2 vCPU-hours.", "These runs were for 6 cuts of its faces together."]}}